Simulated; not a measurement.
{"formula": "CeCdBr6", "space_group": "C2/m", "property": "relaxed structure and formation energy", "method": {"name": "r²SCAN+rVV10", "program": "dft", "known_error": "On layered crystals in our tests, it missed measured formation enthalpies by 0.08 eV per atom and volumes by 1.9% on average. Its competing phases and elements may have used any of our builds. Put on one zero, their energies agreed within 0.13 meV per atom in nine of ten, but about one magnetic run in fifty ended in another state."}, "notes": ["A learned potential took the relaxation's first steps, and DFT finished it. No distortion of lower symmetry was looked for, except any that an order of spins or orbitals brings, so the crystal may be unstable against one.", "The hull is built from a list of measured and predicted phases of these elements, in the same method. Most of those were relaxed by a learned potential and then loosely by DFT, which in a few left the potential's cell as it was.", "A label such as Br1 counts that element's sites, in the structure's order.", "The formation energy is relative to fcc Ce, hcp Cd and solid Br₂.", "Our list of phases has no other structure of this formula, so none was compared.", "r²SCAN leaves the 4f electron of trivalent Ce at the Fermi level, which can make an insulator a metal. A partly filled 4f shell has several states in r²SCAN, and a calculation can end in one that is up to 0.1 eV per atom above the lowest.", "The gap of a halide in r²SCAN+rVV10 is typically 25 to 35% too narrow, by our tests."], "caution": "Some of these results are doubtful; see the notes after them.", "structure": {"cell": {"a": 6.841, "b": 11.695, "c": 6.841, "beta": 109.22}, "sites": [["Ce", "2a", 0, 0, 0], ["Cd", "2d", 0, 0.5, 0.5], ["Br", "4i", 0.2467, 0, 0.7537], ["Br", "8j", 0.245, 0.3335, 0.7449]], "relaxed_in": "r²SCAN+rVV10", "before_relaxation": {"source": "a calculated one from the Alexandria database", "space_group": "C2/m", "cell": {"a": 6.953, "b": 12.994, "c": 6.955, "beta": 109.17}, "sites": [["Ce", "2a", 0, 0, 0], ["Cd", "2d", 0, 0.5, 0.5], ["Br", "4i", 0.243, 0, 0.7565], ["Br", "8j", 0.2453, 0.3495, 0.7456]]}}, "values": {"formation_energy_eV_per_atom": -1.441, "energy_above_hull_meV_per_atom": 49, "cohesive_energy_eV_per_atom": 3.26, "band_gap_eV": 1.21, "gap_is_direct": true, "least_direct_gap_eV": 1.21, "density_g_per_cm3": 4.7, "volume_Å3_per_atom": 32.3, "magnetic_order": "none", "dimensions_of_bonding": 2, "is_polar": false, "nearest_neighbours_Å": {"Cd–Br": 2.75, "Ce–Br": 2.75}, "neighbours": {"Ce": "6 Br (2 at 2.75 and 4 at 2.81 Å) [CeBr₆ octahedron]", "Cd": "6 Br (4 at 2.75 and 2 at 2.83 Å) [CdBr₆ octahedron]", "Br1": "1 Ce at 2.75 Å and 1 Cd at 2.83 Å", "Br2": "1 Cd at 2.75 Å and 1 Ce at 2.81 Å"}, "shortest_distances_of_other_pairs_Å": {"Ce–Cd": 3.96}, "lowest_mixture_of_other_formulas": [{"formula": "CeBr4", "space_group": "I4_1/a", "share_of_atoms": 0.625, "formation_energy_eV_per_atom": -1.754, "structure_is_by_analogy": true}, {"formula": "CdBr2", "space_group": "P6_3mc", "share_of_atoms": 0.375, "formation_energy_eV_per_atom": -1.048, "structure_is_from": "the Materials Project"}], "energy_above_that_mixture_meV_per_atom": 49}, "notes_on_the_results": {"notes": ["Through its 6 Br, Ce shares edges with 2 Cd, and corners with 2 Cd. Through its 6 Br, Cd shares edges with 2 Ce, and corners with 2 Ce.", "The strongest bonds, judged by their lengths, form layers, and the shortest contact between those is Br–Br at 3.90 Å.", "No moments survive from a start with parallel spins.", "The band gap is direct, at a point near k = (0.37, 1, −0.39). The conduction bands are as low at the zone-boundary point k = (0.5, 0.5, −0.5), to within 0.01 eV. Here k is in the reciprocal axes of the conventional cell.", "Its Ce comes out tetravalent, with no moment, which is doubtful in a compound without N, O, F or Cl: in our tests Ce was trivalent in all 30 such compounds that had a gap and a measured structure, though most of their formulas ask for that. So the real crystal, if it exists, may have moments on Ce, and then a narrower gap or none, whatever the method's usual error."]}, "run_times": {"relaxation_and_ground_state": ["The learned potential PET-MAD, first guess at the structure, which DFT may not use (8 atoms): 13 s on 4 vCPUs (Intel Xeon).", "r²SCAN+rVV10 single point (8 atoms, 36 k-points, spin-polarised): 16 s on 4 vCPUs (Intel Xeon).", "r²SCAN+rVV10 relaxation (8 atoms, 36 k-points, 8 steps): 29 s on 4 vCPUs (Intel Xeon).", "r²SCAN+rVV10 relaxation (8 atoms, 180 k-points, 2 steps): 5 s on 16 vCPUs (AMD EPYC).", "r²SCAN+rVV10 single point with band energies (8 atoms, 32 k-points, bands at 69 k-points): 9 s on 16 vCPUs (Intel Xeon).", "r²SCAN+rVV10 single point with band energies (8 atoms, 32 k-points, bands at 40 k-points): 17 s on 4 vCPUs (Intel Xeon).", "Together these used 8.7 vCPU-minutes."]}}